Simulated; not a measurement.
{"defect": "interstitial H", "place": "5.6 Å into the amorphous SiO₂ from interface 2, 4H-SiC(1-100) under SiO₂", "stack": "SiO₂ on 4H-SiC(1-100)", "series": ["interstitial H in a stack of SiO₂ on 4H-SiC(1-100), by its depth at interface 2, 4H-SiC(1-100) under SiO₂"], "model": "The clean cell has 265 atoms and is 12.3 × 10.1 Å in the plane. It repeats 13 Å of 4H-SiC and 12 Å of amorphous SiO₂, with no vacuum. In the plane the 4H-SiC has r²SCAN's lattice constant (a = 3.078 Å). The film is one small, fully bonded network of about 2.2 g/cm³, which stands in for the glass. Interface 1 has seven Si–O, four C–Si and three C–O bonds to the film. Interface 2 has seven Si–O, five C–Si and two C–O bonds to the film. The cell is one of 48 networks that were annealed by switching bonds under a model of springs, with four H atoms on chosen sorts of site. The learned potential PET-MAD relaxed the lowest, and r²SCAN chose among eight for a low energy, a clean gap, a small field in the channel and a usual density. The cell was aged until 47 anneals and pushes with PET-MAD proposed nothing that r²SCAN put 0.01 eV lower. r²SCAN then relaxed its atoms and its period. A real interface has many local structures, and this is only one.", "method": "Plane-wave PAW DFT in our DFT code, with waves that fade out about a cutoff of 510 eV and end at 561, the one k-point (¼, ¼, ¼) and 0.01 eV of Gaussian smearing. The meta-GGA r²SCAN and the screened hybrid HSE06 each relaxed all the atoms, at a fixed lattice. The learned potential PET-MAD, which knows no charge, relaxed 70 starts near this site and proposed 29 forms. Rough neutral single points, and then the relaxed states' orbitals, suggested which charges could be stable with the Fermi level between about -1.6 and 4.7 eV on HSE06's scale below. No charge past ±4 was tried, nor past ±2 in a cell that differs from the clean one only by an O atom or an added H. r²SCAN relaxed the likeliest forms, and some that were built by rule, with the charge +1, 0 or −1. In each charge that it held, it also relaxed any new form among the lowest two that another learned potential found from those forms and 32 or more distortions. That search had two rounds, whose starts and forms are counted together, repeats included. The second had more and other distortions, and handed up to twice as many forms to r²SCAN. HSE06 relaxed the lowest of them and further starts, with the charge +1, 0 or −1. Each charge's lowest state was then solved again, in every functional, with a free spin and a search for lower electronic states. A charge counts only if it stays at the defect. Its periodic images are removed by this study's own solution of Komsa and Pasquarello's model, with a Gaussian charge and a fitted dipole between layers of calculated permittivity, lined up at the far atoms. As a check, HSE06 relaxed each state again in a cell of twice the area, without that search. A layer's band edges are calculated apart, in the same functional on a k-mesh, and lined up by the potential at its inner atoms. They are the bulk material's, and lack a thin layer's confinement, though a monolayer's are those of the lone sheet. A crystal's have r²SCAN's shift from spin–orbit coupling, which nothing else has, and a glass's lie in the tails of its bands. No energy has vibrations or temperature.", "known_errors": "Against 10 measured levels of dangling bonds at Si and SiC under SiO₂, HSE06 was 0.58 eV off on average (28% of the gap). That failed our check, as it did no better between like cases than predicting no change. On Si its +1/0 levels were on average 0.31 eV too low (28%), and its 0/−1 levels 0.13 eV too high (12%). On SiC those of a C adatom over a second-layer C, which may not be the measured centre, were 2.01 eV too high (62%). On the hollow site, which was tried afterwards, its +1/0 level was 0.43 eV too low (13%), and its 0/−1 level 0.92 eV too high (28%). Against 46 measured levels of main-group defects in bulk crystals, placed in the middle of such stacks' channels, HSE06 gave a value for 43, and was 0.13 eV off on average (7% of the gap). That missed our marks, but beat predicting no change between like cases. Against 24 measured levels of transition metals placed likewise, HSE06 was 0.18 eV off on average (13% of the gap). That passed our check. Against 9 measured levels in insulators, which are less surely assigned, HSE06 gave a value for 7, and was 0.54 eV off on average (8% of the insulator's calculated gap), mostly too low. That missed our marks, but beat predicting no change between like cases. Against 36 measured valence offsets at insulators, HSE06 was 0.73 eV off on average (36% of their size), mostly too low. That missed our marks, but beat predicting no change between like cases. HSE06's isotropic hyperfine couplings were a median of 22% from 9 measured ones. That missed our marks, but beat predicting no change between like cases. A 4×4 k-mesh moved r²SCAN's formation energies of seven defects by up to 0.03 eV (about 1%) in a stack on Si that is 12 Å wide, and a Si vacancy's by 0.18 eV (about 5%) in one of 11 Å. The search for forms had one round unless the method says two, and it can miss a lower one, above all in a glass. After one round, a harder search put some charge over 0.1 eV lower in r²SCAN in 18 of 70 random defects, by 0.55 eV on average (19% of those formation energies) and up to 1.3. After two, a third round did so in 8 of 50 others, by 0.47 eV on average (23% of those formation energies) and up to 1.0. A state with fewer than two unpaired electrons had our DFT code's light search for lower electronic states, and its standard one lowered none of 180 such states. In 139 defects, VASP's r²SCAN levels on the same structures differed by 0.02 eV on average (0.8% of the first layer's HSE06 gap).", "notes": ["In HSE06 these atoms have left their sites in the clean stack, by up to 1.8 Å: in charge −1, O234. The energies and levels of such a charge include that rearrangement.", "In HSE06's charge −1 the defect's rebonding has left C6 short of a bond, about 5 Å away and 0.4 Å into the 4H-SiC from interface 2, 4H-SiC(1-100) under SiO₂. A carrier on such an atom counts as staying at the defect, but the place given and the model of the images don't follow it there. ", "In HSE06's charge −1 one of the interface's own C–O bonds has broken (C6–O234), which takes up to two electrons. A level that breaks it may be the stack's own, and not the defect's.", "In HSE06's charge 0 and −1 the H is no atom or hydride, but still a proton on an anion, and each electron beyond charge +1 lies on the stack's own atoms beside it.", "A cell of twice the area moves HSE06's energy of charge −1 by +0.33 eV, so the values aren't converged to better than that.", "The defect may have further levels in its own layer's wider gap, since a charge whose orbital lies in the bands of 4H-SiC can't be kept on it here.", "In charge −1 it lies 4.1 Å into the amorphous SiO₂ from interface 2, 4H-SiC(1-100) under SiO₂.", "At a level outside the gap of 4H-SiC, one of the two charges would in time give its carrier to those bands. It stays at the defect here, since this thin cell's gap is wider or its own atoms hold it."], "conventions": "Edges, levels and orbitals count from each functional's own valence edge of 4H-SiC, where that layer comes nearest to the defect. A formation energy has the Fermi level there, and exchanges atoms with H₂ molecules. Atoms keep their numbers in the clean stack. The near atoms' places count from the defect's centre, with z across the layers. Each is at its periodic image nearest that, so a bond may cross the cell's edge. An IAO charge is an atom's charge in our DFT code's intrinsic atomic orbitals. A distortion includes any shift of whole layers against each other, which so small a cell can exaggerate.", "band_edges_eV": {"HSE06": {"4H-SiC": {"valence": 0.0, "conduction": 3.13}, "amorphous SiO₂": {"valence": -2.35, "conduction": 5.13}}, "HISS": {"4H-SiC": {"valence": 0.0, "conduction": 3.67}, "amorphous SiO₂": {"valence": -2.67, "conduction": 5.87}}, "TASK": {"4H-SiC": {"valence": 0.0, "conduction": 2.96}, "amorphous SiO₂": {"valence": -2.15, "conduction": 6.35}}, "r²SCAN": {"4H-SiC": {"valence": 0.0, "conduction": 2.6}, "amorphous SiO₂": {"valence": -1.92, "conduction": 4.44}}, "G₀W₀ from HSE06, in the bulk crystal, on HSE06's scale, with no like correction to the defect's levels": {"known_error": "G₀W₀'s edges aren't shown to be better than the hybrids'. It has no vertex terms or vibrations, its gap of Si is 1.41 eV, or 26% over the 1.12 measured at room temperature, and a start from r²SCAN made seven crystals' gaps 6 to 15% narrower.", "4H-SiC": {"valence": -0.68, "conduction": 3.01}}}, "lowest held charges as the Fermi level rises through the gap of 4H-SiC": {"HSE06": ["+1", "−1"], "HISS": ["+1", "−1"], "TASK": ["+1", "−1"], "r²SCAN": ["+1", "−1"]}, "charge_transition_levels": [{"charges": "+1/0", "eV": {"HSE06": 2.78, "HISS": 3.23, "TASK": 2.14, "r²SCAN": 2.24}, "against 4H-SiC": {"in the gap": ["HSE06", "HISS", "TASK", "r²SCAN"]}, "in_HSE06": {"both_charges_can_be_the_lowest": false, "mass_weighted_distortion_angstrom_root_u": 7.8, "note": "The two charges differ in their bonds, so the distortion and any relaxation energy include that rebonding, which may have a barrier.", "from the edges of 4H-SiC, eV": {"over_valence": 2.78, "under_conduction": 0.35}, "from the edges of amorphous SiO₂, eV": {"over_valence": 5.13, "under_conduction": 2.35}, "eV in a cell of twice the area": 2.75}}, {"charges": "+1/−1", "eV": {"HSE06": 1.22, "HISS": 1.57, "TASK": 0.55, "r²SCAN": 0.74}, "against 4H-SiC": {"in the gap": ["HSE06", "HISS", "TASK", "r²SCAN"]}, "in_HSE06": {"both_charges_can_be_the_lowest": true, "mass_weighted_distortion_angstrom_root_u": 18.5, "note": "The two charges differ in their bonds, so the distortion and any relaxation energy include that rebonding, which may have a barrier.", "from the edges of 4H-SiC, eV": {"over_valence": 1.22, "under_conduction": 1.91}, "from the edges of amorphous SiO₂, eV": {"over_valence": 3.57, "under_conduction": 3.9}, "eV in a cell of twice the area": 1.39}}, {"charges": "0/−1", "eV": {"HSE06": -0.34, "HISS": -0.09, "TASK": -1.04, "r²SCAN": -0.76}, "against 4H-SiC": {"under the valence edge": ["HSE06", "HISS", "TASK", "r²SCAN"]}, "in_HSE06": {"both_charges_can_be_the_lowest": false, "mass_weighted_distortion_angstrom_root_u": 20.9, "note": "The two charges differ in their bonds, so the distortion and any relaxation energy include that rebonding, which may have a barrier.", "from the edges of 4H-SiC, eV": {"over_valence": -0.34, "under_conduction": 3.47}, "from the edges of amorphous SiO₂, eV": {"over_valence": 2.01, "under_conduction": 5.46}, "eV in a cell of twice the area": 0.03}}], "U = E(q+1) + E(q−1) − 2E(q), in eV, by q": {"0": {"HSE06": -3.12, "HISS": -3.32, "TASK": -3.18, "r²SCAN": -3.0}}, "charge_states": [{"charge": "+1", "formation_energy_eV": {"HSE06": -0.64, "HISS": -0.95, "r²SCAN": -0.15}, "in_HSE06": {"net_spin_moment_mu_B": 0, "atoms": [{"atom": "H266", "bonds_angstrom": {"O260": 0.973}, "iao_charge": 0.44}], "new_bonds_angstrom": {"O260–H266": 0.97}, "largest_move_of_a_host_atom_angstrom": {"within 5 Å": 0.19, "beyond": 0.08}, "included_correction_for_periodic_images_eV": 0.19, "near_atoms_angstrom": {"H266": [-0.56, 0.82, -0.49], "O260": [-1.22, 0.49, -1.12], "Si189": [-1.19, -1.27, -1.51], "O221": [1.64, 1.44, 0.9], "O202": [-1.14, -2.39, -0.36], "O239": [0.14, -1.23, -2.38], "O241": [-0.77, -0.22, 2.84], "O199": [-0.44, 2.98, 0.15], "Si183": [0.67, 2.69, 1.32], "O197": [2.72, -0.94, 1.6], "Si176": [-1.49, 1.8, -2.35], "Si179": [2.92, 0.67, 1.61], "O262": [-0.34, 2.33, 2.51], "O198": [-0.01, 2.04, -2.86], "O201": [-3.08, -0.02, 1.76], "O216": [-2.6, -1.23, -2.18], "Si191": [-2.2, -1.02, 2.7]}}, "change of HSE06's formation energy in a cell of twice the area, eV": -0.01, "higher_forms_without_the_electronic_search": {"r²SCAN": [{"eV_higher": 0.07, "net_spin_moment_mu_B": 0, "new_bonds_angstrom": {"O199–H266": 1.02}}, {"eV_higher": 0.29, "net_spin_moment_mu_B": 0, "new_bonds_angstrom": {"O221–H266": 0.97}}, {"eV_higher": 0.34, "net_spin_moment_mu_B": 0, "new_bonds_angstrom": {"O262–H266": 1.02}}]}}, {"charge": "0", "formation_energy_eV": {"HSE06": 2.14, "HISS": 2.27, "r²SCAN": 2.09}, "in_HSE06": {"net_spin_moment_mu_B": 1, "atoms": [{"atom": "H266", "bonds_angstrom": {"O260": 0.959}, "iao_charge": 0.41}, {"atom": "Si176", "bonds_angstrom": {"O198": 1.632, "O203": 1.65, "O247": 1.667}, "bond_angles_degrees": [103.4, 113.5, 116.4], "iao_charge": 1.4, "iao_charge_in_the_clean_stack": 1.84}, {"atom": "O260", "bonds_angstrom": {"H266": 0.959, "Si189": 1.619}, "bond_angles_degrees": [118.6], "iao_charge": -0.85, "iao_charge_in_the_clean_stack": -0.93}], "new_bonds_angstrom": {"O260–H266": 0.96}, "broken_bonds_angstrom": {"Si176–O260": 3.28}, "largest_move_of_a_host_atom_angstrom": {"within 5 Å": 1.51, "beyond": 0.37}, "hirshfeld_spins": {"Si176": 0.61, "O247": 0.09}, "hyperfine_couplings_MHz": [{"atom": "Si176", "isotope": "Si-29", "isotropic": -1305.1, "principal_values": [-1421.3, -1247.6, -1246.4]}, {"atom": "O198", "isotope": "O-17", "isotropic": -100.1, "principal_values": [-115.8, -92.8, -91.8]}, {"atom": "O203", "isotope": "O-17", "isotropic": -95.8, "principal_values": [-109.4, -89.5, -88.7]}, {"atom": "O247", "isotope": "O-17", "isotropic": -57.4, "principal_values": [-88.8, -42.3, -41.0]}], "localised_orbitals": [{"eV": 1.0, "spin": "up", "filling": 1.0, "share_on_the_near_atoms": 0.77, "largest_shares": {"Si176": 0.56, "O247": 0.12}}], "included_correction_for_periodic_images_eV": 0.0, "near_atoms_angstrom": {"H266": [0.0, 0.0, 0.0], "O260": [-0.86, -0.43, -0.05], "Si189": [-1.14, -1.47, -1.25], "O221": [1.59, 1.36, 0.9], "O239": [0.11, -1.37, -2.29], "Si183": [0.63, 2.64, 1.26], "O241": [-0.79, -0.24, 2.88], "O199": [-0.46, 2.97, 0.12], "O202": [-1.32, -2.94, -0.56], "O197": [2.71, -0.98, 1.61], "Si176": [-1.56, 1.81, -2.34], "Si179": [2.89, 0.63, 1.6], "O216": [-2.53, -1.12, -2.0], "O262": [-0.35, 2.32, 2.49], "Si191": [-2.18, -1.1, 2.68], "O198": [-0.08, 2.09, -2.98], "O201": [-3.18, -0.15, 1.82], "O247": [-2.29, 3.09, -1.56], "O203": [-2.43, 1.24, -3.63]}}, "change of HSE06's formation energy in a cell of twice the area, eV": -0.04, "higher_forms_without_the_electronic_search": {"r²SCAN": [{"eV_higher": 0.25, "net_spin_moment_mu_B": 1}]}}, {"charge": "−1", "formation_energy_eV": {"HSE06": 1.8, "HISS": 2.18, "r²SCAN": 1.32}, "in_HSE06": {"net_spin_moment_mu_B": 0, "atoms": [{"atom": "H266", "bonds_angstrom": {"O255": 0.969}, "iao_charge": 0.39}, {"atom": "C6", "bonds_angstrom": {"Si18": 1.796, "Si23": 1.8, "Si4": 1.803}, "bond_angles_degrees": [108.5, 114.1, 114.8], "iao_charge": -1.21, "iao_charge_in_the_clean_stack": -0.58}, {"atom": "O234", "bonds_angstrom": {"Si175": 1.666, "Si168": 1.692}, "bond_angles_degrees": [137.1], "iao_charge": -0.9, "iao_charge_in_the_clean_stack": -0.66}, {"atom": "Si175", "bonds_angstrom": {"O258": 1.586, "O201": 1.606, "O223": 1.633, "O234": 1.666}, "bond_angles_degrees": [102.1, 104.5, 107.2, 108.1, 111.6, 123.3], "iao_charge": 1.84, "iao_charge_in_the_clean_stack": 1.85}, {"atom": "O255", "bonds_angstrom": {"H266": 0.969, "Si174": 1.596}, "bond_angles_degrees": [123.3], "iao_charge": -0.86, "iao_charge_in_the_clean_stack": -0.91}], "new_bonds_angstrom": {"Si175–O234": 1.67, "O255–H266": 0.97}, "broken_bonds_angstrom": {"C6–O234": 3.41, "Si175–O255": 3.28}, "largest_move_of_a_host_atom_angstrom": {"within 5 Å": 1.87, "beyond": 0.57}, "included_correction_for_periodic_images_eV": 0.02, "near_atoms_angstrom": {"O260": [-1.2, 0.67, -1.17], "Si189": [-0.98, -0.93, -1.43], "O202": [-0.81, -1.9, -0.15], "O239": [0.35, -1.04, -2.34], "O262": [0.15, 1.95, 2.02], "O241": [-0.85, -0.46, 2.7], "O221": [2.3, 1.7, 0.58], "Si183": [1.11, 2.75, 1.03], "Si176": [-1.29, 1.81, -2.33], "O199": [0.11, 3.31, -0.12], "Si168": [-0.76, 1.13, 3.05], "O197": [3.08, -0.8, 1.39], "O216": [-2.31, -1.37, -2.2], "O198": [0.18, 1.97, -2.97], "Si179": [3.32, 0.81, 1.5], "Si191": [-2.19, -1.4, 2.78], "O234": [-2.32, 1.63, 2.61], "O201": [-3.38, -0.64, 1.97], "H266": [-2.24, 2.92, 1.54], "Si174": [-1.4, 3.95, -0.3], "O255": [-2.41, 3.61, 0.88], "Si175": [-3.76, 0.91, 2.18], "O223": [-4.66, 1.39, 0.91], "O258": [-4.76, 1.11, 3.4], "Si4": [-2.54, -0.7, 5.84], "C6": [-2.56, 1.09, 5.97], "Si23": [-1.09, 1.79, 6.74], "Si18": [-4.01, 1.78, 6.78]}}, "change of HSE06's formation energy in a cell of twice the area, eV": 0.33, "higher_forms_without_the_electronic_search": {"r²SCAN": [{"eV_higher": 1.92, "net_spin_moment_mu_B": 0, "new_bonds_angstrom": {"Si189–H266": 1.49}}, {"eV_higher": 2.28, "net_spin_moment_mu_B": 0, "new_bonds_angstrom": {"Si175–H266": 1.51}}, {"eV_higher": 2.56, "net_spin_moment_mu_B": 0, "new_bonds_angstrom": {"Si191–H266": 1.48}}, {"eV_higher": 3.32, "net_spin_moment_mu_B": 0, "new_bonds_angstrom": {"Si176–H266": 1.49}}, {"eV_higher": 3.48, "net_spin_moment_mu_B": 0, "new_bonds_angstrom": {"O260–H266": 1.05}, "broken_bonds_angstrom": {"Si176–O260": 3.09}}, {"eV_higher": 3.68, "net_spin_moment_mu_B": 0, "new_bonds_angstrom": {"Si174–H266": 1.49}}]}}], "agreement_of_the_functionals": {"formation_energies_of_one_sign": "3 of 3"}, "run_times": ["r²SCAN relaxation in our DFT code, 27 runs (265 to 266 atoms): 40 to 369 s each on 16 vCPUs (AMD EPYC, AMD EPYC 9755, Intel Xeon, Intel Xeon 6975P-C).", "search of the defect's forms with the learned potential PET-MAD, 2 runs (266 atoms): 397 to 463 s each on 16 vCPUs (AMD EPYC).", "r²SCAN single point with a search for lower states in our DFT code, 5 runs (265 to 266 atoms): 95 to 630 s each on 16 vCPUs (AMD EPYC, Intel Xeon).", "r²SCAN rough single points on the proposed forms in our DFT code, 8 runs (266 atoms): 39 to 154 s each on 16 vCPUs (AMD EPYC, AMD EPYC 9755, Intel Xeon).", "relaxations with a learned potential, and not DFT, 6 runs (266 atoms): 8 to 20 s each on one shared H100.", "HSE06 relaxation in our DFT code, 4 runs (265 to 266 atoms): 244 to 1,093 s each on 16 vCPUs (AMD EPYC, AMD EPYC 9755).", "HSE06 single point with a search for lower states in our DFT code (265 atoms): 29 s on one H200.", "HSE06 single point with a search for lower states in our DFT code, 4 runs (266 atoms): 549 to 2,145 s each on 32 vCPUs (AMD EPYC, Intel Xeon).", "HISS single point with a search for lower states in our DFT code, 3 runs (266 atoms): 413 to 595 s each on 32 vCPUs (AMD EPYC).", "HISS single point with a search for lower states in our DFT code (265 atoms): 60 s on one H100.", "TASK single point with a search for lower states in our DFT code, 4 runs (265 to 266 atoms): 78 to 232 s each on 16 vCPUs (AMD EPYC, Intel Xeon).", "HSE06 relaxation in our DFT code, 2 runs (530 to 531 atoms): 26 to 67 s each on one H100.", "HSE06 relaxation in our DFT code, 2 runs (531 atoms): 654 to 1,478 s each on 32 vCPUs (AMD EPYC, Intel Xeon)."]}